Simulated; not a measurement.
{"formula": "NdAlO3", "space_group": "R-3c", "property": "infrared spectrum", "method": {"name": "r²SCAN, from the harmonic vibrations at Γ and the Born charges", "program": "our DFT code", "known_error": "In our tests of r²SCAN on 200 measured infrared and Raman lines of 41 crystals, half of the frequencies were within 1.6% and nine in ten within 7%, soft ones worst, but no intensity was compared with a measurement; none of those tests used our PAW files with 4f in the core."}, "notes": ["By symmetry, the optical modes are A1g + 4Eg, seen in Raman spectra alone; 3A2u + 5Eu, seen in infrared spectra alone; and 2A1u + 3A2g, seen in neither.", "Only a few kinds of bond are examined in naming a mode's motion, so it may also stretch others.", "The lines are at their harmonic, transverse frequencies. Stability away from Γ wasn't calculated. Intensities are areas, averaged over directions and for a mole of the formula as it's written. A relative one has the largest as 100, and is null where symmetry forbids the line. Brackets give the direction of the field that is absorbed. Only the main shares of the kinetic energy are given.", "The remaining notes are on the crystal's structure and ground state.", "Nd is calculated as trivalent, with its 4f electrons held in the core, so their moment and levels are left out. Its PAW file is pslibrary's, regenerated with an added f projector that was set by agreement with VASP.", "The gap in r²SCAN is usually too narrow, but the 4f levels that are left out, above all Pr's and Tb's, can really lie inside a wide gap, and make the real one narrower still."], "structure": {"cell": {"a": 5.335, "c": 12.914}, "sites": [["Nd", "6a", 0, 0, 0.25], ["Al", "6b", 0, 0, 0], ["O", "18e", 0.4514, 0, 0.25]], "relaxed_in": "r²SCAN", "starting_structure": "a calculated one from the Materials Project"}, "values": {"infrared_active_lines": 8, "strongest_line_cm-1": 439, "its_intensity_km_per_mol": 1855, "total_intensity_km_per_mol": 4443, "highest_polar_longitudinal_frequency_cm-1": 751, "lines": [{"frequency_cm-1": 55, "symmetry": "Eg", "relative_intensity": null, "raman_active": true, "kinetic_energy": "O 84%, Nd 16%"}, {"frequency_cm-1": 127, "symmetry": "A2g", "relative_intensity": null, "raman_active": false, "kinetic_energy": "Nd 99%"}, {"frequency_cm-1": 151, "symmetry": "A2u (∥ c)", "relative_intensity": 29, "raman_active": false, "kinetic_energy": "O 55%, Nd 33%"}, {"frequency_cm-1": 171, "symmetry": "Eg", "relative_intensity": null, "raman_active": true, "kinetic_energy": "Nd 84%, O 16%"}, {"frequency_cm-1": 200, "symmetry": "Eu (⊥ c)", "relative_intensity": 49, "raman_active": false, "kinetic_energy": "O 53%, Nd 31%, Al 15%"}, {"frequency_cm-1": 264, "symmetry": "A1g", "relative_intensity": null, "raman_active": true, "kinetic_energy": "O 100%"}, {"frequency_cm-1": 317, "symmetry": "Eu (⊥ c)", "relative_intensity": 0, "raman_active": false, "kinetic_energy": "O 92%"}, {"frequency_cm-1": 414, "symmetry": "A1u", "relative_intensity": null, "raman_active": false, "kinetic_energy": "O 97%"}, {"frequency_cm-1": 429, "symmetry": "A2u (∥ c)", "relative_intensity": 37, "raman_active": false, "kinetic_energy": "Al 67%, O 32%"}, {"frequency_cm-1": 439, "symmetry": "Eu (⊥ c)", "relative_intensity": 100, "raman_active": false, "kinetic_energy": "Al 62%, O 38%", "motion": "stretches Al–O"}, {"frequency_cm-1": 469, "symmetry": "A2g", "relative_intensity": null, "raman_active": false, "kinetic_energy": "O 99%"}, {"frequency_cm-1": 484, "symmetry": "Eg", "relative_intensity": null, "raman_active": true, "kinetic_energy": "O 100%", "motion": "stretches Al–O"}, {"frequency_cm-1": 499, "symmetry": "Eu (⊥ c)", "relative_intensity": 2, "raman_active": false, "kinetic_energy": "Al 99%", "motion": "stretches Al–O"}, {"frequency_cm-1": 507, "symmetry": "A1u", "relative_intensity": null, "raman_active": false, "kinetic_energy": "Al 97%", "motion": "stretches Al–O"}, {"frequency_cm-1": 515, "symmetry": "Eg", "relative_intensity": null, "raman_active": true, "kinetic_energy": "O 100%"}, {"frequency_cm-1": 640, "symmetry": "A2u (∥ c)", "relative_intensity": 10, "raman_active": false, "kinetic_energy": "O 91%", "motion": "stretches Al–O"}, {"frequency_cm-1": 674, "symmetry": "Eu (⊥ c)", "relative_intensity": 13, "raman_active": false, "kinetic_energy": "O 93%", "motion": "stretches Al–O"}, {"frequency_cm-1": 774, "symmetry": "A2g", "relative_intensity": null, "raman_active": false, "kinetic_energy": "O 100%", "motion": "stretches Al–O"}]}, "ground_state": {"method": "r²SCAN", "program": "our DFT code", "energy_above_hull_meV_per_atom": 0, "magnetic_order_without_4f_moments": "none"}, "notes_on_the_results": {"notes": ["The Born charges, as means over directions and each element's atoms, are 4.21 for Nd, 2.95 for Al and −2.39 for O."]}, "run_times": {"this_property": ["Our DFT code, r²SCAN DFPT Γ-point phonons, permittivity and Born charges with their ground state (10 atoms, 108 k-points, 144-point k-mesh for the field's response in a reduced basis, 768-point k-mesh for the sum of the electric susceptibility): 1.7 min on 16 vCPUs (AMD EPYC)."]}}